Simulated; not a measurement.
{"formula": "Na2TiSi4O11", "space_group": "I4/m", "property": "spin–orbit splittings at the band edges", "method": {"name": "r²SCAN with spin–orbit coupling", "program": "dft", "known_error": "In our tests on 11 semiconductors with no atom heavier than tellurium, r²SCAN's split-off energies were typically 5% under the measured ones (in Carrier and Wei, arXiv:cond-mat/0403409), while its gaps are usually too narrow, and its spin splittings have had only one test against measurement (Sakano et al., arXiv:1205.3005)."}, "notes": ["The bands, and so the gap, were made self-consistent with spin–orbit coupling, with no atom moved.", "The crystal has an inversion, which with time reversal keeps every level twofold, so no band's spins are split.", "Coordinates of k are in the reciprocal axes of the conventional cell.", "The remaining notes are on the crystal's structure and ground state.", "In a wide-gap oxide of Ti, V, Nb, Ta, Mo or W, the gap in r²SCAN is typically 0 to 15% below the measured edge of absorption, by our tests."], "values": {"r²SCAN_gap_without_the_coupling_eV": 3.26, "r²SCAN_gap_with_the_coupling_eV": 3.25, "valence_top_at": "zone-boundary point k = (0.5, 0.5, 0)", "conduction_bottom_at": "zone-boundary point k = (1, 0, 0)", "valence_spin_splitting_meV": 0, "valence_spin_splitting_coefficient_α_eV_Å": 0, "conduction_spin_splitting_meV": 0, "conduction_spin_splitting_coefficient_α_eV_Å": 0}, "structure": {"cell": {"a": 10.745, "c": 7.806}, "sites": [["Na", "8h", 0.1286, 0.1835, 0], ["Ti", "4e", 0, 0, 0.2564], ["Si", "16i", 0.012, 0.6914, 0.3078], ["O", "2a", 0, 0, 0], ["O", "2b", 0, 0, 0.5], ["O", "8h", 0.1968, 0.5444, 0], ["O", "16i", 0.0511, 0.8225, 0.2315], ["O", "16i", 0.0973, 0.3683, 0.1876]], "relaxed_in": "r²SCAN", "starting_structure": "a measured one from the Crystallography Open Database"}, "ground_state": {"method": "r²SCAN", "program": "dft", "energy_above_hull_meV_per_atom": 11, "magnetic_order": "none"}, "notes_on_the_results": {"notes": ["Without the coupling, neither edge is a threefold level that lies clear of the other bands, so no split-off energy is given."]}, "run_times": {"this_property": ["r²SCAN+SOC single point with band energies (36 atoms, 3×3×3 k-mesh, with a search for the band edges over many further k-points): 25 s on 16 vCPUs (AMD EPYC)."]}}